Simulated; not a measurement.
{"formula": "Mg(CH2N5)2·4H2O", "space_group": "P-1", "property": "refractive index and optical absorption", "method": {"name": "r²SCAN+rVV10 by independent particles, moved to HSE06's gap, without excitons, local fields, phonons or spin–orbit coupling", "program": "dft", "known_error": "In our tests on three crystals of molecules or rare-gas atoms the refractive index was 6 to 9% too high, partly because their relaxed cells are denser than the measured ones."}, "notes": ["Local fields, which are strong in a molecule or a molecular ion, would lower the index most along its bonds, and can halve the birefringence, though they hardly changed a carbonate's.", "The onsets rest on HSE06's gap, which is too narrow in such crystals, and leave out excitons, which lower a real edge and so take back much of that error, or reverse it. In our two tests, that gap lay 0.3 and 0.4 eV above the measured edge of absorption.", "Coordinates of k are in the reciprocal axes of the conventional cell.", "The remaining notes are on the crystal's structure and ground state.", "In a crystal of molecules, the gap in r²SCAN+rVV10 was typically 35 to 45% narrower than by G₀W₀ in our tests."], "caution": "Some of these results are doubtful; see the notes after them.", "values": {"refractive_index_at_long_wavelengths": 1.65, "electronic_permittivity": 2.71, "refractive_index_at_589_nm": 1.67, "refractive_index_at_589_nm_by_polarisation": {"at 16° from c": 1.49, "at 27° from a": 1.74, "at 57° from b": 1.76}, "birefringence_at_long_wavelengths": 0.25, "birefringence_at_589_nm": 0.267, "abbe_number": 45, "onset_of_direct_absorption_at_1_per_μm_eV": 5.52, "onset_above_band_gap_eV": 0.18, "onset_of_direct_absorption_at_10_per_μm_eV": 5.69, "direct_absorption_at_589_nm_per_μm": 0, "efficiency_of_an_ideal_solar_cell_0.5_μm_thick_by_direct_absorption_percent": 0.0}, "structure": {"cell": {"a": 5.857, "b": 7.367, "c": 7.061, "alpha": 105.92, "beta": 110.98, "gamma": 107.17}, "sites": [["Mg", "1a", 0, 0, 0], ["C", "2i", 0.0298, 0.4323, 0.6957], ["O", "2i", 0.2834, 0.0297, 0.2959], ["O", "2i", 0.2868, 0.1038, 0.9015], ["N", "2i", 0.0443, 0.3179, 0.1502], ["N", "2i", 0.1549, 0.637, 0.8294], ["N", "2i", 0.1554, 0.3148, 0.6334], ["N", "2i", 0.2361, 0.6481, 0.364], ["N", "2i", 0.2745, 0.4851, 0.2639], ["H", "2i", 0.0365, 0.1971, 0.4763], ["H", "2i", 0.2455, 0.1827, 0.8116], ["H", "2i", 0.2927, 0.9019, 0.3036], ["H", "2i", 0.3446, 0.4039, 0.6594], ["H", "2i", 0.4653, 0.147, 0.4083], ["H", "2i", 0.4851, 0.182, 0.0041]], "relaxed_in": "r²SCAN+rVV10", "starting_structure": "a calculated one from the Materials Cloud three-dimensional crystals database, as copied in the data set Massive Atomic Diversity"}, "ground_state": {"method": "r²SCAN+rVV10", "program": "dft", "energy_above_hull_meV_per_atom": 137, "magnetic_order": "none"}, "notes_on_the_results": {"notes": ["Every transition is moved up by 1.07 eV, which makes the least direct gap 5.34 eV, as in HSE06. That is also its band gap.", "The transition across r²SCAN+rVV10's least direct gap, at the zone-boundary point k = (−0.5, 0.5, 0.5), is forbidden or nearly so: its Kane energy 2|p|²/m is under 0.01 eV. The first transition at that point whose mean Kane energy is 1 eV or more lies 1.89 eV higher.", "Some polarisation reaches 1 per μm at 5.46 eV, but from 6.47 to 6.65 eV none does, and only at 6.88 eV do they all. The first polarisation lies at 54° from b and the last at 51° from a, 44° apart. In between, the strongest absorption falls back to 0.00 per μm, at 6.58 eV.", "Up to 12 eV, the mean ε₂, smoothed by 0.1 eV, has peaks of 1.9 at 6.0 eV, 3.1 at 7.6 eV and 2.8 at 9.2 eV.", "A weaker band lies below the main absorption, and the onset at 1 per μm may be either's."]}, "run_times": {"this_property": ["HSE06 single point with band energies (29 atoms, 36 k-points, bands at 7 k-points): 14 s on 16 vCPUs (AMD EPYC).", "r²SCAN+rVV10 single point with independent-particle optics (29 atoms, 80 k-points, 117 bands, k·p interpolation between the k-points): 42 s on 16 vCPUs (Intel Xeon).", "r²SCAN+rVV10 single point with independent-particle optics (29 atoms, 80 k-points, 1 k-point for the optics, 43 empty bands): 13 s on 16 vCPUs (AMD EPYC).", "Together these used 18 vCPU-minutes."]}}